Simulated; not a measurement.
{"step": "AlH(N(CH3)2)* → Al(N(CH3)2)* + H*", "face": "θ-CuAl₂(001)", "about": "Part of a network of reactions for the thermal atomic layer deposition of CuAl2 on itself. The slab was cut from the crystal at rev-vdW-DF2's lattice (a = 6.044, c = 4.870 Å), and is 7.1 Å thick, with its lowest 55% of atoms held and Al outermost. In rev-vdW-DF2 it had the lowest surface energy of 29 endings of 9 low-index faces that aren't polar, each in its smallest cell, at chemical potentials midway between those of the film's equilibria with its two neighbouring solids. In rev-vdW-DF2's tests of this slab with Cl, CO and an adatom, a finer k-mesh than the energies' moved an energy of adsorption by up to 0.07 eV (5.8%), a wider cell (where the site was the same) by 0.02 eV (1.8%), and more held layers by 0.10 eV (8.0%), where the percentages are of those energies' mean size. The film is taken to be this form of the crystal, though it may grow in another, or be amorphous.", "method": "Plane-wave PAW DFT in our DFT code. rev-vdW-DF2 made the structures and vibrations, from starts that learned potentials proposed, and r²SCAN+rVV10, optB88-vdW and RPBE are single points on those structures. optB88-vdW is close kin to rev-vdW-DF2, so their agreement shows little, and RPBE has no dispersion, so it binds large fragments too weakly. A star marks what is adsorbed. Each fragment is alone in its cell on a clean face, where a film that grows is crowded and rough. Energies are electronic, with no zero-point energy unless they say so. The slab is Al64Cu24, with its lowest 48 atoms held, in a cell of 1.46 nm² by 25 Å, with a dipole correction. Its k-mesh is 3×3 for structures and 3×3 for energies, which are extrapolated from a Gaussian smearing of 0.2 eV. Each energy had a search for lower electronic states. rev-vdW-DF2's also tested for a magnet, and the other methods have spin only where it found one. Wavenumbers are with the slab held still, so by the reduced mass the stretch of a bond to one of its atoms is too low, by up to about half where that atom is much the lighter. Reactants and products are each at their lowest found, and apart, from runs that aren't among those timed here. Atoms count as bonded within 1.22 times the sum of their covalent radii plus 0.1 Å, and hollows of different stacking aren't told apart.", "search": "The learned potential PET-MAD began 18 scans and 40 guesses with the bonds half made, and refined the lowest, which it also tried at 24 other places. Another learned potential climbed from 32 copies of the lowest tops. DFT tried 3 of the lowest paths, and a lower one may exist. Moves between sites and conformers are taken to be faster than the step. One calculator jumped between all these structures, which is the likely cause of any warning on its trajectory's energy.", "known_errors": ["Against 15 barriers of small molecules on Ru, Rh, Ir and NiAl, derived from measurements (three are those of functionals that match molecular beams, one of them RPBE), the mean absolute error was 0.41 eV (46% of the mean size) in rev-vdW-DF2, 0.50 (55%) in r²SCAN+rVV10, 0.35 (39%) in optB88-vdW and 0.16 (18%) in RPBE. On average rev-vdW-DF2 put the 7 from the gas 0.56 eV (77%) too low, the 5 splittings on the surface 0.29 eV (31%) too low and the 3 recombinations 0.28 eV (22%) too high. In rev-vdW-DF2, 29 differences between them of over 0.2 eV (0.87 on average) were 58% off, and 86% had the right sign. So rev-vdW-DF2 missed our pass mark (0.2 eV and 25%, with differences under 50% off and 85% right in sign). RPBE met it. Trends between faces are barely tested. No measured case had a halogen, a precursor or a large ligand, or was on Mo or a silicide.", "In all 26 whole reactions that were checked against tabulated enthalpies (of metal halides, carbonyls and RuO₄), all four methods put the way from the gaseous precursor to the film too far uphill, by a mean 1.6 to 1.9 eV a molecule (47% to 57% of the mean size). Their spread doesn't show this error, and how it's shared among the steps is unknown.", "A random 162 steps were searched again on PET-MAD alone, about three times as hard and from another seed. In rev-vdW-DF2 its top was over 0.1 eV lower (about 14% of a typical barrier) in 24, and that much higher in 11. Only 10 of the lower ones were converged saddles that lead to the products, and those were at most 0.5 eV lower.", "As a test of the program alone, VASP made r²SCAN+rVV10 single points on the same structures for 1099 steps of smaller fragments without spin. Its barriers differed from our DFT code's by a mean 0.004 eV (0.6% of their mean size), and by at most 0.03."], "outcome": "The top is a saddle that was converged on DFT's forces, with a negative curvature along its mode. DFT relaxations from its two sides gave the structures before and after it. Those could stop at 0.05 eV/Å, so either may be a shelf and no true minimum.", "top_above_the_reactants_eV": {"rev-vdW-DF2": 0.83, "r²SCAN+rVV10": 1.04, "optB88-vdW": 0.87, "RPBE": 0.9, "range": "0.21 eV, 23% of their mean size (0.21 eV without RPBE)"}, "reaction_energy_eV": {"rev-vdW-DF2": 0.46, "r²SCAN+rVV10": 0.54, "optB88-vdW": 0.54, "RPBE": 0.4, "range": "0.14 eV, 29% of their mean size (0.08 eV without RPBE)", "signs": "agree"}, "rates": {"about": "By transition-state theory, at kT/h over the highest in free energy of the top and the two sides, with no tunnelling, diffusion or count of equivalent paths. Where two fragments meet, a constant is per site, and is to be multiplied by both coverages. The adsorbate's atoms vibrate harmonically on a rigid slab, with imaginary modes and those under 50 cm⁻¹ raised to that, which understates the entropy of what is loosely bound.", "°C": [200, 300, 400], "forward": {"rev-vdW-DF2_zero_point_change_to_the_top_eV": -0.04, "rev-vdW-DF2_prefactor_over_the_top_at_300_°C_per_s": "5.7e+12", "log10_rate_constant_per_s": {"rev-vdW-DF2": [4.4, 5.9, 6.9], "r²SCAN+rVV10": [2.1, 4.0, 5.3], "optB88-vdW": [3.9, 5.5, 6.6], "RPBE": [3.5, 5.2, 6.3], "range": [2.3, 1.9, 1.6], "range_without_RPBE": [2.3, 1.9, 1.6]}}, "backward": {"rev-vdW-DF2_zero_point_change_to_the_top_eV": -0.02, "rev-vdW-DF2_prefactor_over_the_top_at_300_°C_per_s": "3.3e+12", "log10_rate_constant_per_s": {"rev-vdW-DF2": [8.8, 9.4, 9.9], "r²SCAN+rVV10": [7.4, 8.3, 8.9], "optB88-vdW": [9.2, 9.8, 10.2], "RPBE": [7.3, 8.2, 8.9], "range": [1.9, 1.6, 1.3], "range_without_RPBE": [1.8, 1.5, 1.3]}}}, "in_rev-vdW-DF2": {"apart": {"AlH(N(CH3)2)*": "Al to 3 Al; N to 1 Al", "Al(N(CH3)2)*": "Al to 4 Al and 1 Cu; N to 1 Al", "H*": "H to 1 Al"}, "along_the_path": {"before": {"eV_against_the_top_on_the_structures_mesh": -0.4, "parting_Al1–H11_Å": 1.76, "bonded": "Al to 3 Al; N to 1 Al; H to 1 Al"}, "top": {"eV_against_the_top_on_the_structures_mesh": 0.0, "parting_Al1–H11_Å": 2.67, "bonded": "Al to 3 Al; N to 1 Al; H to 1 Al"}, "after": {"eV_against_the_top_on_the_structures_mesh": -0.05, "parting_Al1–H11_Å": 3.5, "bonded": "Al to 3 Al; N to 1 Al; H to 1 Al"}}, "at_the_top": {"bonds_to_the_slab_Å": {"Al1–Al(s)": [2.65, 2.81, 2.87], "N6–Al(s)": [1.99], "H11–Al(s)": [1.65]}, "own_bonds_Å": {"Al1–N6": 2.03, "C2–N6": 1.48, "N6–C7": 1.48}, "bader_charge_e": -1.05, "bader_charges_e": {"Al1": 0.59, "C2": 0.29, "N6": -1.52, "C7": 0.28}, "work_function_eV": {"clean": 4.06, "with_it": 3.9}, "largest_move_of_a_slab_atom_Å": 0.52, "wavenumbers_cm-1": "74i 100 107 168 186 204 222 245 265 309 335 412 477 578 885 1013 1068 1088 1125 1201 1377 1404 1415 1428 1436 1446 1524 2878 2892 2934 2942 2995 3041", "structure_Å": "Al1 0.00 0.00 2.27; C2 0.56 -2.87 3.03; H3 -0.40 -3.19 2.62; H4 0.43 -2.62 4.10; H5 1.27 -3.72 2.96; N6 1.10 -1.71 2.28; C7 2.42 -1.38 2.86; H8 3.11 -2.24 2.76; H9 2.32 -1.13 3.93; H10 2.87 -0.52 2.34; H11 -1.86 -1.88 1.88; Al(s) 0.94 -1.77 0.30; Al(s) 1.59 1.34 0.30; Al(s) -1.13 0.27 -0.11; Al(s) -2.21 -2.43 0.37"}}, "run_times": ["a search for a fragment's poses with the learned potential PET-MAD (99 atoms): 582 s on 16 vCPUs (AMD EPYC).", "a search for a step's saddles with the learned potential PET-MAD (99 atoms): 872 s on 16 vCPUs (AMD EPYC).", "rev-vdW-DF2 search for a saddle and its ends in our DFT code, with the learned potential PET-MAD choosing the steps, 2 runs (99 atoms): 514 to 1,308 s each on 16 vCPUs (AMD EPYC).", "rev-vdW-DF2 relaxation of a slab in our DFT code (88 atoms): 45 s on 16 vCPUs (AMD EPYC).", "rev-vdW-DF2 single point on a slab in our DFT code, with a search for lower electronic states, 3 runs (88 to 99 atoms): 29 to 800 s each on 16 vCPUs (AMD EPYC, Intel Xeon).", "r²SCAN+rVV10 single point on a slab in our DFT code, with a search for lower electronic states, 2 runs (88 to 99 atoms): 112 to 158 s each on 16 vCPUs (AMD EPYC).", "optB88-vdW single point on a slab in our DFT code, with a search for lower electronic states, 2 runs (88 to 99 atoms): 32 to 45 s each on 16 vCPUs (AMD EPYC).", "RPBE single point on a slab in our DFT code, with a search for lower electronic states, 2 runs (88 to 99 atoms): 34 to 41 s each on 16 vCPUs (AMD EPYC).", "searches for saddles and their ends with a learned potential, and not DFT (99 atoms): 29 s on one shared H100.", "rev-vdW-DF2 force constants of an adsorbate by finite differences in our DFT code, 2 runs (99 atoms): 634 to 833 s each on 16 vCPUs (AMD EPYC)."]}